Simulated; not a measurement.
{"formula": "AlMoBr7", "space_group": "Pc", "property": "magnetic ground state among collinear orders", "method": {"name": "r²SCAN+U+rVV10 (U = 2.7 eV on Mo)", "program": "dft", "known_error": "On oxides and halides with a U in our tests, it told rightly whether a magnet has a net moment or is an antiferromagnet in 158 of 184, missed measured ordered moments by 0.3 μB on average, and gave an order to 10 of 11 that really have none. Its competing phases and elements may have used any of our builds. Put on one zero, their energies agreed within 0.13 meV per atom in nine of ten, but about one magnetic run in fifty ended in another state."}, "notes": ["The moments are spins alone, and a site's is that within a sphere whose radius is about 0.4 of its atom's shortest bond. That holds only a third to three quarters of a 4d or 5d ion's spin.", "A label such as Br2 counts that element's sites, in the structure's order."], "caution": "Some of these results are doubtful; see the notes after them.", "values": {"magnetic_order": "ferromagnetic", "kind_of_order_is_decided_in_this_method": false, "net_moment_μB_per_formula_unit": 2.0, "magnetisation_T": 0.077, "site_moments_μB": {"Mo": 1.56, "Br2": -0.05}, "list_of_orders": [{"order": "parallel spins", "energy_meV_per_magnetic_atom": 0}, {"order": "spins opposed in none of the Mo–Mo pairs at 6.24 Å, none at 6.66 Å and half at 7.47 Å", "energy_meV_per_magnetic_atom": 0.2}, {"order": "spins opposed in none of the Mo–Mo pairs at 6.24 Å, none at 6.66 Å and all at 7.47 Å", "energy_meV_per_magnetic_atom": 0.5}, {"order": "spins opposed in all of the Mo–Mo pairs at 6.24 Å, none at 6.66 Å and none at 7.47 Å", "energy_meV_per_magnetic_atom": 1.7}]}, "structure": {"cell": {"a": 6.658, "b": 6.235, "c": 14.947, "beta": 103.47}, "sites": [["Al", "2a", 0, 0.0932, 0], ["Mo", "2a", 0.2922, 0.5057, 0.1409], ["Br", "2a", 0.0284, 0.278, 0.4921], ["Br", "2a", 0.1502, 0.2755, 0.7437], ["Br", "2a", 0.3229, 0.2516, 0.9997], ["Br", "2a", 0.5096, 0.2713, 0.2534], ["Br", "2a", 0.5817, 0.2762, 0.6187], ["Br", "2a", 0.7518, 0.1993, 0.8792], ["Br", "2a", 0.9563, 0.2369, 0.1381]], "relaxed_in": "r²SCAN+U+rVV10 (U = 2.7 eV on Mo)", "starting_structure": "a calculated one from the Open Quantum Materials Database"}, "ground_state": {"method": "r²SCAN+U+rVV10", "program": "dft", "energy_above_hull_meV_per_atom": 109}, "notes_on_the_results": {"notes": ["By their coarse meshes of k-points, the list's energies can be several meV off.", "The crystal's relaxation moved far from the starting structure.", "The magnetic order is undecided, since the lowest states are too close to rank with confidence. One of them has opposed spins and no net moment, and the values are for another.", "This is the lowest state found from 19 collinear starts. The list's distances and energies, per Mo, are from rougher runs with fewer k-points, on the structure relaxed from parallel spins. With the full k-points, and relaxed only where that promised a gain, the best other state of short period (spins opposed in none of the pairs at 6.24 Å, none at 6.66 Å and all at 7.47 Å) lies 0.5 meV per Mo higher. An order that turns over less often, as with two layers up and two down, or unevenly, as with one spin in four, lies closer to parallel spins, at +0.2 meV per Mo with the full k-points, but isn't counted as the best other state. In the rougher runs, an opposed order at +2.0 meV per Mo has a gap in r²SCAN+U+rVV10 that is 0.26 eV wider than parallel spins'. The list leaves out further states, from +1.9 up.", "The electrons with a U may settle in several states, and this is the lowest that a search found in this cell.", "The gap in r²SCAN+U+rVV10 may be too narrow, but a U on Mo or W can also open a gap in a crystal that is really a metal."]}}